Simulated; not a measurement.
{"formula": "HfTa2Sb", "space_group": "Cmcm", "property": "Mössbauer parameters", "of": {"nucleus": "121Sb"}, "method": {"name": "r²SCAN", "program": "dft", "known_error": "In our tests its isomer shifts missed 16 measured ones by 0.5 mm/s on average, and its quadrupole couplings missed 83 measured ones of various elements, three of them Sb's, by 10% in the median."}, "notes": ["The parameters are for atoms at rest. Velocities are for the γ ray of 37.13 keV. The coupling is eQVzz, for the ground level's tabulated quadrupole moment Q of −543 mb (Stone, IAEA, INDC(NDS)-0833, 2021).", "The isomer shift is against InSb, from the density at the nucleus by a straight line that is fitted to the measured shifts of 16 sites. In our tests that line put InSb itself at +0.47 mm/s, and not at zero. How well it ranks similar crystals hasn't been tested.", "Spin–orbit coupling is left out, which can move the gradients at and beside Hf, Ta and Sb. In our tests it moved some heavy elements' by next to nothing, and Bi's in Bi₂Se₃ by over half."], "structure": {"cell": {"a": 3.574, "b": 19.752, "c": 4.51}, "sites": [["Hf", "4c", 0, 0.1896, 0.25], ["Ta", "4c", 0, 0.5623, 0.25], ["Ta", "4c", 0, 0.9478, 0.25], ["Sb", "4c", 0, 0.3365, 0.25]], "relaxed_in": "r²SCAN", "starting_structure": "a guess, made by putting other elements into another crystal's structure, and relaxing or resizing it with learned potentials"}, "values": {"sites": {"Sb": {"isomer_shift_mm_per_s": 2.57, "quadrupole_coupling_mm_per_s": -1.27, "Vzz_1e21_V_per_m2": 2.9, "asymmetry": 0.24, "Vzz_axis": "along c"}}}, "ground_state": {"method": "r²SCAN", "program": "dft", "energy_above_hull_meV_per_atom": 0, "magnetic_order": "none"}, "notes_on_the_results": {"notes": ["By Löwdin's projections, Sb's valence shell holds 1.42 s and 3.66 p electrons, of which the p orbital along the axis of Vzz holds 1.23 electrons, and the two across it 1.22 each on average. These counts move charge from anions to cations, so they compare only between sites with like neighbours, and to about 0.03 electron. In our tests an imbalance of under 0.2 electron followed the gradient poorly. In a few test crystals an s electron was worth about −19 mm/s of shift, and a p electron +1."]}, "run_times": {"this_property": ["r²SCAN single point with electric field gradients, 2 runs (8 atoms): 15 s (1,260 k-points) and 26 s (2,500 k-points) on 16 vCPUs (AMD EPYC).", "r²SCAN single point (8 atoms, 540 k-points): 39 s on 4 vCPUs (AMD EPYC).", "Together these used 14 vCPU-minutes."]}}